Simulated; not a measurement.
{"formula": "Bi5O7I", "space_group": "C2/m", "property": "large polarons", "method": {"name": "r²SCAN+rVV10, by Fröhlich's model and Feynman's solution of it, from the band masses, the Born charges and the vibrations at Γ, with the response to a field in r²SCAN", "program": "dft", "known_error": "In our tests on six simple semiconductors and halides, the electrons' coupling lay within 20% of the value that follows from measurements in five (listed by Devreese, arXiv:cond-mat/0004497) and was half of it in CuCl (whose measured phonon we took from memory), and holes, edges of d or f bands and compounds of Pb, Bi or Po weren't tested."}, "notes": ["Spin–orbit coupling is left out. Where an edge is made of the levels of Bi or I, other than s levels, it can change that carrier's mass severalfold, and the other values change with the mass.", "Masses are in electron masses, at the polar phonons' energy from each band edge, and α is the Fröhlich coupling. The model leaves out short-range forces, which can trap a carrier whatever its α.", "Here k is in the reciprocal vectors of the cell that is given.", "The remaining notes are on the crystal's structure and ground state.", "Without spin–orbit coupling, a wide gap in r²SCAN+rVV10 of an oxide of Bi is typically within about 10% of the measured edge of absorption.", "With spin–orbit coupling a gap in r²SCAN+rVV10 is usually too narrow, so it needn't be nearer the real one than the gap without."], "caution": "Some of these results are doubtful; see the notes after them.", "values": {"electron_frohlich_coupling": null, "electron_polaron_binding_meV": null, "electron_polaron_mass_m_e": null, "hole_frohlich_coupling": null, "hole_polaron_binding_meV": null, "hole_polaron_mass_m_e": null, "mean_longitudinal_polar_phonon_meV": null}, "structure": {"cell": {"a": 18.27, "b": 4.237, "c": 13.215, "beta": 107.83}, "sites": [["Bi", "4i", 0.0271, 0, 0.3598], ["Bi", "4i", 0.0986, 0, 0.1237], ["Bi", "4i", 0.2433, 0, 0.8707], ["Bi", "4i", 0.2952, 0, 0.6334], ["Bi", "4i", 0.3793, 0, 0.4125], ["O", "4i", 0.0914, 0, 0.5222], ["O", "4i", 0.1217, 0, 0.2939], ["O", "4i", 0.1991, 0, 0.7067], ["O", "4i", 0.2135, 0, 0.1205], ["O", "4i", 0.2714, 0, 0.4373], ["O", "4i", 0.3549, 0, 0.8349], ["O", "4i", 0.4352, 0, 0.5907], ["I", "4i", 0.4243, 0, 0.1233]], "relaxed_in": "r²SCAN+rVV10", "starting_structure": "a calculated one from the Materials Project"}, "ground_state": {"method": "r²SCAN+rVV10", "program": "dft", "energy_above_hull_meV_per_atom": 12, "magnetic_order": "none"}, "notes_on_the_results": {"notes": ["A vibration at Γ is imaginary, at 35i cm⁻¹, so the crystal would distort. That vibration's kinetic energy is 95% Bi.", "ε∞ is 5.82. What follows is for the undistorted crystal, and leaves out any vibration that stays imaginary with the long wave's own field. By the others, 1/ε∞ − 1/ε₀, as a mean over directions, is 0.138. The longitudinal polar modes that screen most lie between 9 and 73 meV. One mean stands for them only roughly. Of all this, only ε∞ counts as a value.", "Electrons, at Γ: the conductivity mass is 1.0, and α uses ⟨√m⟩² = 1.0. Summed over the polar modes, α is 2.95, and with a mean phonon of 36 meV the length √(ħ/2mω) is 10.0 Å. The polaron is bound by 112 meV, and its mass is 1.9. Another valley at a point near k = (1, 0.37, 0), 0.06 eV further from the gap, is left out. None of these numbers for the electrons counts as a value, since the crystal would distort.", "Holes, at a point near k = (0, 0.39, 0): the conductivity mass is 1.6, and α uses ⟨√m⟩² = 2.8. Summed over the polar modes, α is 4.85, and with a mean phonon of 35 meV the length √(ħ/2mω) is 6.3 Å. The polaron is bound by 181 meV, and its mass is 26. With the band's anisotropy, the coupling is taken to add to the polaron's mass as α = 7.13 would in a round band. By direction and band, the masses run from about 0.63 to 15 or more, so one mass stands for them only roughly. The polaron's mass is unsure, since at so strong a coupling it rises steeply with any error in α, and the carrier may trap itself. None of these numbers for the holes counts as a value, since the crystal would distort, and since in r²SCAN+rVV10 another valley at a point near k = (0, 0.06, 0), or a flat stretch of the band, lies within 0.05 eV of their edge, and the model leaves that out.", "The remaining notes are on the crystal's structure and ground state.", "The crystal lies 12 meV per atom above another structure of this formula, a measured one (COD 8104133) in space group Ibca.", "The ground state's band edges weren't searched for again with spin–orbit coupling, so its gap with that may be too wide."]}, "run_times": {"this_property": ["r²SCAN+rVV10 finite-difference Γ-point phonons with their ground state (26 atoms, 24 k-points): 17 min on 16 vCPUs (Intel Xeon).", "r²SCAN DFPT permittivity and Born charges with their ground state (26 atoms, 24 k-points, further k-points of its own for the field's response): 3.9 min on 16 vCPUs (Intel Xeon).", "r²SCAN+rVV10 single point with band energies, 6 runs (26 atoms, 24 k-points): from 5 s (bands at 15 k-points) to 79 s (bands at 105 k-points) on 16 vCPUs, summing to 3.2 min.", "r²SCAN+rVV10 single point with band energies (26 atoms, 24 k-points, bands at 1 k-point): 25 s on 4 vCPUs (Intel Xeon).", "Together these used 6.4 vCPU-hours."]}}